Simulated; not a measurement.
{"formula": "C10H8Br2CdI2N2", "space_group": "P2_1/c", "property": "band gap", "method": {"name": "HSE06, without phonons or spin–orbit coupling, but for the values that name the coupling", "program": "dft", "known_error": "In our tests on 150 semiconductors to which it gave 1 to 4 eV, HSE06 missed the measured gap by 0.3 eV on average, and was up to about 1 eV too narrow in ionic ones."}, "notes": ["The change that spin–orbit coupling makes to the gap is from HSE06 made self-consistent with it.", "In our tests on 16 gaps under 4 eV, HSE06 with the coupling was 0.2 eV narrower than measured on average, and it can be 1 eV narrower in an ionic crystal.", "Coordinates of k are in the reciprocal axes of the conventional cell."], "caution": "The crystal's structure or ground state is in some doubt; see the notes after the results.", "values": {"band_gap_eV": 3.65, "gap_type": "indirect", "valence_top_at": "Γ", "conduction_bottom_at": "zone-boundary point k = (0.5, 0, 0)", "least_direct_gap_eV": 3.86, "least_direct_gap_at": "Γ", "band_gap_with_spin_orbit_eV": 3.54, "least_direct_gap_with_spin_orbit_eV": 3.76}, "structure": {"cell": {"a": 4.127, "b": 15.089, "c": 12.101, "beta": 88.1}, "sites": [["N", "4e", 0.0057, 0.1566, 0.9531], ["H", "4e", -0.0246, 0.0941, 0.3781], ["H", "4e", 0.2333, 0.709, 0.25], ["H", "4e", 0.2, 0.632, 0.6968], ["H", "4e", 0.2153, 0.1939, 0.0989], ["Cd", "2a", 0, 0, 0], ["C", "4e", -0.0147, 0.1639, 0.3986], ["C", "4e", 0.1295, 0.728, 0.1724], ["C", "4e", 0.1132, 0.6834, 0.6428], ["C", "4e", 0.118, 0.2177, 0.0222], ["C", "4e", 0.1137, 0.1927, 0.4968], ["I", "4e", 0.5044, 0.534, 0.3283], ["Br", "4e", 0.2832, 0.1108, 0.5985]], "relaxed_in": "r²SCAN+rVV10", "starting_structure": "a measured one from the Crystallography Open Database"}, "ground_state": {"method": "r²SCAN+rVV10", "program": "dft", "energy_above_hull_meV_per_atom": 305, "band_gap_eV": 2.89, "band_gap_with_spin_orbit_eV": 2.79, "magnetic_order": "none"}, "notes_on_the_results": {"notes": ["The remaining notes are on the crystal's structure and ground state.", "Its cell's c ends 7% shorter than in the measured structure from which it began. The calculation leaves out thermal and zero-point expansion."]}, "run_times": {"this_property": ["HSE06 single point with band energies (50 atoms, 12 k-points, bands at 5 k-points): 48 s on 32 vCPUs (AMD EPYC).", "HSE06 single point with band energies (50 atoms, 6 k-points, bands at 2 k-points): 22 s on 16 vCPUs (AMD EPYC).", "HSE06+SOC single point with band energies (50 atoms, 6 k-points, bands at 2 k-points): 1.9 min on 32 vCPUs (AMD EPYC).", "Together these used 93 vCPU-minutes."]}}